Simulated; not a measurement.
{"formula": "Zr5Te4", "space_group": "I4/m", "property": "lattice thermal conductivity", "of": {"temperature_K": 600}, "method": {"name": "the phonons' Boltzmann equation with three-phonon, four-phonon and isotope scattering but none by electrons, and wave-like tunnelling between branches, on forces from r²SCAN", "program": "The DFT code, phono3py 4.13 and FourPhonon 1.3, with our own scripts for the force constants", "known_error": "In our test on six metals, against the lattice's part in published calculations that have the electrons' scattering, three came within 15% and three were about 2 to 4 times too high, and four carbides and nitrides that we checked for their high values were 4 to 9 times too high."}, "notes": ["The conductivity is a mean over directions, for the perfect lattice as it is at 0 K, whether or not that survives to this temperature.", "The force constants were fitted to the forces in 132 randomly displaced supercells, without the long-range forces of Born charges, which need a gap.", "In r²SCAN the crystal has no gap, or one of under 0.1 eV. Heat that electrons carry, which is most of a good metal's, is left out, and so is their scattering of phonons. In our test, InAs, InSb and black phosphorus, whose calculated gaps are under 0.1 eV, came within 13% of their measured conductivities. Cu, TiC and θ-TaN came within 15% of the lattice's part in published calculations that have that scattering, but W was 4 times as high. Al was about 2 to 3.5 times as high as published even without it.", "The strongest bonds set the cubic forces' share, which says little of a loosely held atom.", "The carriers' medians are weighted by the heat that each mode carries, and that of the free path needn't be the product of the other two. These medians follow whichever modes still carry the heat, so more scattering can raise them.", "Branches are counted from the lowest at each wavevector.", "The phonons' mesh has 850 wavevectors, and a listed mode's share of the heat is that of all its equivalent wavevectors together. The modes nearest Γ also stand for the longer waves that the mesh misses, so their shares, and those of the lowest frequencies, depend on the mesh.", "Tunnelling between branches is in the conductivity, and is left out of the shares of the heat and of the medians. Tunnelling isn't calculated again for any figure in grains, with one isotope or without four-phonon scattering.", "The grains' walls are taken to scatter every phonon.", "The heat capacity and the diffusivity too are the vibrations' alone.", "The supercells' electrons are smeared by 0.2 eV, which weakens any anomaly that comes from the Fermi surface.", "Wavevectors q are in the reciprocal axes of the conventional cell.", "The values leave out spin–orbit coupling."], "caution": "Some of these results are doubtful; see the notes after them.", "values": {"conductivity_W_per_m_K": 2.5, "conductivity_by_axis_W_per_m_K": {"a": 2.1, "b": 2.1, "c": 3.4}, "isotopically_pure_conductivity_W_per_m_K": 2.5, "conductivity_in_100_nm_grains_W_per_m_K": 1.9, "lattice_thermal_diffusivity_mm2_per_s": 1.5, "isochoric_heat_capacity_MJ_per_m3_K": 1.61, "heat_carriers": {"median_free_path_nm": 20, "median_speed_km_per_s": 2.1, "median_lifetime_ps": 9.5, "percent_of_heat_capacity_that_carries_half_the_heat": 1.5}, "frequency_below_which_heat_is_carried_cm-1": {"50%": 46, "90%": 116}, "percent_of_heat_by_frequency_cm-1": {"0 to 20": 13, "20 to 40": 29, "40 to 60": 23, "60 to 80": 13, "80 to 100": 8, "100 to 120": 5, "120 to 140": 4, "140 to 160": 2, "over 160": 3}, "percent_of_heat_by_branch": {"1": 27, "2": 24, "3": 25, "4": 3, "5": 2, "6": 2, "7 to 27": 17}, "modes_that_carry_the_most_heat": [{"branch": 3, "at": "q = (1/5, 0, 0)", "equivalent_wavevectors": 4, "frequency_cm-1": 24, "speed_km_per_s": 3.8, "lifetime_ps": 48, "percent_of_heat": 4.8}, {"branch": 1, "at": "q = (1/5, 0, 1/17)", "equivalent_wavevectors": 8, "frequency_cm-1": 17, "speed_km_per_s": 2.1, "lifetime_ps": 71, "percent_of_heat": 3.7}, {"branch": 3, "at": "q = (1/5, 0, 1/17)", "equivalent_wavevectors": 8, "frequency_cm-1": 32, "speed_km_per_s": 3.9, "lifetime_ps": 18, "percent_of_heat": 3.1}, {"branch": 1, "at": "q = (1/5, 0, 0)", "equivalent_wavevectors": 4, "frequency_cm-1": 14, "speed_km_per_s": 2.4, "lifetime_ps": 55, "percent_of_heat": 2.3}, {"branch": 3, "at": "q = (0, 0, 1/17)", "equivalent_wavevectors": 2, "frequency_cm-1": 20, "speed_km_per_s": 3.9, "lifetime_ps": 53, "percent_of_heat": 2.2}, {"branch": 2, "at": "q = (1/5, 0, 1/17)", "equivalent_wavevectors": 8, "frequency_cm-1": 19, "speed_km_per_s": 2.5, "lifetime_ps": 29, "percent_of_heat": 2.1}, {"branch": 2, "at": "q = (1/5, 0, 0)", "equivalent_wavevectors": 4, "frequency_cm-1": 16, "speed_km_per_s": 2.5, "lifetime_ps": 40, "percent_of_heat": 1.8}, {"branch": 3, "at": "q = (1/5, 1/5, 1/17)", "equivalent_wavevectors": 8, "frequency_cm-1": 40, "speed_km_per_s": 3.5, "lifetime_ps": 12, "percent_of_heat": 1.6}], "heat_capacity_weighted_anharmonic_linewidth_percent_of_frequency": 1.5, "cubic_forces_at_classical_thermal_displacements_percent_of_harmonic": 23, "four_phonon_percent_of_heat_carrying_phonons_scattering": 6, "tunnelling_percent_of_conductivity": 5}, "structure": {"cell": {"a": 10.86, "c": 3.882}, "sites": [["Zr", "2a", 0, 0, 0], ["Zr", "8h", 0.3092, 0.3691, 0], ["Te", "8h", 0.0529, 0.2795, 0]], "relaxed_in": "r²SCAN", "starting_structure": "a measured one from the Crystallography Open Database"}, "ground_state": {"method": "r²SCAN", "program": "dft", "energy_above_hull_meV_per_atom": 0, "magnetic_order": "none"}, "notes_on_the_results": {"notes": ["Its phonons live so long that scattering by electrons, which is left out, may well dominate. So the conductivity may be several times too high, and fall too fast with temperature.", "The conductivity would be 7% higher without four-phonon scattering, and unchanged in the relaxation-time approximation.", "Our own correction for the longest sound waves, which phono3py's mesh samples poorly, gives 11% of the conductivity.", "A separate calculation of its harmonic spectrum, by frozen waves, found no imaginary mode at its own wavevectors."]}, "run_times": {"this_property": ["Drawing of randomly displaced supercells: 1 s on 4 vCPUs (AMD EPYC).", "r²SCAN single point, 136 runs: from 13 s (27 atoms, 3×3×3 k-mesh) to 3.1 min (45 atoms, 3×3×3 k-mesh) on 16 vCPUs, summing to 87 min.", "phono3py and FourPhonon, phonon Boltzmann transport with three-phonon scattering and randomly sampled four-phonon processes, after a fit of force constants to given forces (9 atoms, 850 three-phonon q-points): 3.6 min on 16 vCPUs (Intel Xeon).", "Together these used 24 vCPU-hours."]}}